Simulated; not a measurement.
{"formula": "Ag2In2SnS6", "space_group": "C2/m", "property": "refractive index and optical absorption", "method": {"name": "r²SCAN by independent particles, moved to HSE06's gap, without excitons, local fields, phonons or spin–orbit coupling", "program": "dft", "known_error": "In our tests on 54 crystals with direct gaps over 1.2 eV, it missed the refractive index measured below the gap by 3% on average, while Abbe numbers were about a quarter too high, and absorption near the edge was often only half the measured."}, "notes": ["The onsets share the error of HSE06's gap. In our tests on 80 compounds of Cu or Ag, HSE06 missed the measured gap by 0.35 eV on average, and was usually too narrow.", "Coordinates of k are in the reciprocal axes of the conventional cell.", "The remaining notes are on the crystal's structure and ground state.", "r²SCAN puts Cu's and Ag's filled d levels too high, so such a compound's gap is typically 0.6 to 1.1 eV too narrow, and can close."], "structure": {"cell": {"a": 6.552, "b": 11.234, "c": 6.739, "beta": 103.41}, "sites": [["Ag", "4g", 0, 0.1507, 0], ["In", "4h", 0, 0.3324, 0.5], ["Sn", "2c", 0, 0, 0.5], ["S", "4i", 0.2732, 0, 0.2817], ["S", "8j", 0.2089, 0.1655, 0.7274]], "relaxed_in": "r²SCAN", "starting_structure": "a calculated one from the Alexandria database"}, "values": {"refractive_index_at_long_wavelengths": 2.77, "electronic_permittivity": 7.65, "refractive_index_at_589_nm": 3.15, "refractive_index_at_589_nm_by_polarisation": {"at 37° from c": 3.05, "along b": 3.1, "at 51° from a": 3.3}, "birefringence_at_long_wavelengths": 0.082, "birefringence_at_589_nm": 0.258, "abbe_number": null, "onset_of_direct_absorption_at_1_per_μm_eV": 1.88, "onset_above_band_gap_eV": 0.31, "onset_of_direct_absorption_at_10_per_μm_eV": 2.77, "direct_absorption_at_589_nm_per_μm": 5.0, "efficiency_of_an_ideal_solar_cell_0.5_μm_thick_by_direct_absorption_percent": 20.3}, "ground_state": {"method": "r²SCAN", "program": "dft", "energy_above_hull_meV_per_atom": 36, "magnetic_order": "none"}, "notes_on_the_results": {"notes": ["Every transition is moved up by 0.54 eV, which makes the least direct gap 1.86 eV, as in HSE06. The band gap in HSE06 is 1.58 eV, and without phonons nothing is absorbed between the two.", "The transition across r²SCAN's least direct gap, at a point near k = (0.07, 1, 0.03), is weak: its Kane energy 2|p|²/m is 0.08 eV, as a mean over polarisations. The first transition at that point whose mean Kane energy is 1 eV or more lies 2.26 eV higher.", "Some polarisation reaches 1 per μm at 1.86 eV, and at 1.97 eV all of them do, a spread of 0.11 eV. The first polarisation lies at 47° from a and the last along b, 90° apart.", "Up to 9 eV, the mean ε₂, smoothed, has a peak of 12 at 5.5 eV.", "Light of 589 nm lies above the direct gap, so the index there is the real part of a complex one, which we haven't tested and which can change fast with the wavelength. The mean index doesn't rise from 656 nm to 486, where it is 3.16 and 3.06, so it has no Abbe number.", "Sunlight (AM1.5G) offers 26.3 mA/cm² above the band gap of 1.58 eV, of which a film 500 nm thick on a mirror, with no reflection at its front, absorbs 17.4 by direct transitions. With only the radiative loss of a perfect absorber with that gap, a film's efficiency would be 20.3%."]}, "run_times": {"this_property": ["HSE06 single point with band energies (11 atoms, 4×4×4 k-mesh, bands at 5 k-points): 41 s on 16 vCPUs (AMD EPYC).", "r²SCAN single point with independent-particle optics, 2 runs (11 atoms, 84 k-points): 18 s (1 k-point for the optics, 17 empty bands) and 6.5 min (46 empty bands) on 4 vCPUs (AMD EPYC).", "Together these used 38 vCPU-minutes."]}}